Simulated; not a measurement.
{"formula": "SrGdCuTe2S", "space_group": "Cmcm", "property": "Bader charges", "method": {"name": "r²SCAN+rVV10, with Bader's analysis of the density", "program": "our DFT code", "known_error": "In our tests on over 100 crystals, our DFT code's and VASP's mean charges of an element differed by 0.01 e in the median, and by about 0.3 e at most, in perchlorates, where our DFT code's match a calculation with all the electrons."}, "notes": ["A Bader charge is not an oxidation state: in a salt it's usually smaller, and in an alloy it also counts how the atoms share the space.", "Our own script averages the atoms' charges, and gives any maximum of the density on a bond between two like atoms of a non-metal or metalloid to those atoms.", "The values leave out spin–orbit coupling.", "The remaining notes are on the crystal's structure and ground state.", "Without spin–orbit coupling, a narrow gap in r²SCAN+rVV10 of a compound of Sb, Te, Hg or Tl can be too wide as well as too narrow.", "With spin–orbit coupling a gap in r²SCAN+rVV10 is usually too narrow, so it needn't be nearer the real one than the gap without.", "r²SCAN+rVV10 can choose the wrong magnetic order, or give one to a crystal that really has none."], "caution": "The crystal's structure or ground state is in some doubt; see the notes after the results.", "values": {"mean_charges_e": {"Sr": 1.5, "Gd": 1.77, "Cu": 0.26, "Te": -1.13, "S": -1.28}, "mean_basin_volumes_Å3": {"Sr": 19.6, "Gd": 17.3, "Cu": 15.1, "Te": 39.6, "S": 27.1}}, "structure": {"cell": {"a": 4.206, "b": 14.262, "c": 10.553}, "sites": [["Sr", "4c", 0, 0.2798, 0.25], ["Gd", "4a", 0, 0, 0], ["Cu", "4c", 0, 0.5218, 0.25], ["Te", "8f", 0, 0.3527, 0.5674], ["S", "4c", 0, 0.9357, 0.25]], "relaxed_in": "r²SCAN+rVV10", "starting_structure": "a calculated one from the Open Quantum Materials Database"}, "ground_state": {"method": "r²SCAN+rVV10", "program": "our DFT code", "energy_above_hull_meV_per_atom": 27, "magnetic_order": "antiferromagnetic", "kind_of_order_is_decided_in_this_method": false}, "notes_on_the_results": {"notes": ["The remaining notes are on the crystal's structure and ground state.", "The magnetic order is undecided, since the lowest states are too close to rank with confidence.", "The gap depends on the order: in r²SCAN+rVV10 and on the same k-points, another state, with a net moment of 7.0 μB per formula unit, has a gap that is 0.18 eV narrower."]}, "run_times": {"this_property": ["Our DFT code, r²SCAN+rVV10 single point with Bader charges (12 atoms, 144 k-points, spin-polarised): 91 s on 16 vCPUs (Intel Xeon)."]}}